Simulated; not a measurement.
{"material": "amorphous In₂₈Zn₂₈Ga₂₆Al₁₈ oxide", "nominal_atomic_percent": {"Al": 7.63, "Ga": 11.02, "In": 11.86, "O": 57.63, "Zn": 11.86}, "how_its_cells_were_made": "The learned potential PET-MAD-S 1.6 cooled 6 melts of about 100 atoms (starting temperature 3200 to 3500 K) at 71 to 78 K/ps, with its pressure corrected to DFT's, to 45% of their starting temperature, and then to 300 K in a few ps. VASP, in r²SCAN+rVV10 without spin, then relaxed each glass's atoms and volume at 0 K. Springs kept the hot anions from pairing. So fast a quench leaves more disorder than a real glass has, and the composition may really crystallise or unmix.", "cell": "Number 5 of 6. One cell's values scatter about the glass's.", "atoms_in_the_cell": {"Al": 8, "Ga": 11, "In": 11, "O": 56, "Zn": 11}, "structure": {"method": "A learned potential's quench, last relaxed in r²SCAN+rVV10 by our DFT code.", "cubic_cell_side_angstrom": 10.658, "positions_angstrom": {"Al": [[0.91, 0.56, 6.66], [0.92, 5.32, 10.37], [3.5, 9.97, 2.42], [9.14, 8.94, 2.35], [5.34, 0.46, 4.28], [5.93, 3.14, 0.09], [10.54, 9.22, 4.6], [5.36, 6.84, 5.69]], "Ga": [[6.48, 0.83, 6.98], [8.83, 0.86, 0.7], [2.01, 4.45, 2.95], [7.23, 4.18, 6.14], [9.61, 4.98, 8.09], [9.41, 10.03, 7.57], [6.37, 5.36, 2.83], [3.13, 7.27, 9.44], [2.51, 7.51, 4.39], [6.31, 6.29, 10.38], [5.79, 8.43, 2.17]], "In": [[4.38, 2.53, 2.46], [8.81, 3.88, 0.6], [7.21, 8.72, 4.69], [3.71, 1.77, 7.62], [4.29, 10.63, 10.14], [7.8, 2.71, 3.54], [0.06, 3.42, 5.36], [0.8, 1.24, 2.24], [0.57, 2.23, 9.06], [9.51, 7.97, 10.14], [1.44, 7.8, 1.55]], "O": [[0.3, 0.11, 8.32], [2.58, 1.33, 9.38], [4.67, 1.64, 5.63], [8.91, 9.72, 0.67], [0.38, 4.64, 3.77], [2.34, 6.29, 3.0], [8.1, 5.43, 7.22], [4.53, 9.26, 1.08], [10.48, 10.0, 2.98], [5.18, 0.45, 8.24], [8.68, 3.18, 5.37], [10.21, 10.39, 5.88], [8.03, 0.43, 8.0], [4.8, 6.42, 9.32], [9.16, 8.22, 4.23], [1.04, 8.11, 5.38], [2.56, 0.08, 6.47], [9.46, 3.4, 9.05], [7.41, 9.11, 2.63], [3.42, 3.73, 7.01], [10.63, 1.26, 0.17], [10.29, 6.08, 9.4], [7.56, 7.44, 9.67], [3.77, 7.6, 5.71], [9.94, 7.42, 1.73], [4.86, 1.68, 0.57], [0.86, 2.3, 6.95], [2.3, 0.04, 1.24], [3.35, 9.06, 9.02], [0.95, 1.75, 4.29], [6.19, 1.53, 3.16], [6.72, 10.65, 5.38], [9.21, 2.03, 2.13], [2.19, 6.8, 7.91], [1.65, 4.04, 9.41], [2.25, 6.38, 0.18], [6.36, 4.09, 4.4], [5.0, 9.41, 3.62], [7.06, 4.57, 10.25], [6.45, 7.98, 6.47], [0.25, 5.12, 6.78], [6.06, 6.73, 1.48], [8.15, 4.73, 2.49], [5.58, 4.02, 1.68], [5.53, 5.29, 6.49], [10.65, 4.7, 1.05], [2.32, 3.1, 1.65], [4.72, 3.41, 9.46], [9.5, 8.22, 7.81], [0.81, 8.59, 10.39], [3.68, 0.78, 3.39], [2.36, 8.83, 3.11], [7.57, 2.09, 10.62], [6.68, 2.72, 7.24], [6.04, 6.8, 4.05], [3.29, 3.62, 4.03]], "Zn": [[3.21, 8.95, 7.07], [0.47, 7.24, 7.07], [7.63, 7.28, 7.76], [2.77, 1.66, 4.85], [7.9, 2.32, 8.67], [4.62, 3.77, 5.4], [1.31, 10.38, 10.15], [9.86, 5.71, 2.69], [3.1, 2.99, 10.48], [4.81, 4.79, 8.2], [2.04, 4.88, 7.58]]}}, "density": {"method": "The volume that VASP's r²SCAN+rVV10 gave after the learned potential's quench.", "known_error": "It was 4% from the measured density (root mean square) in 45 oxide glasses and dense films.", "g_per_cm3": 5.3}, "thermal_conductivity": {"method": "Calculated by the harmonic theory of Allen and Feldman, in r²SCAN+rVV10 without spin, by our plane-wave PAW DFT code. That relaxed the cell's atoms again at its volume, to 0.003 eV/Å, and found its force constants by perturbation theory, at 500 eV and Γ. They were interpolated to 4×4×4 wavevectors, with the long-ranged forces of the Born charges. A mode's diffusivity sums its couplings to the others by the heat flux, and we gave that sum's delta function a Gaussian's standard deviation of 1.1 meV, which is four spacings of the lower half of the modes. The modes have Bose–Einstein statistics, and the structure is frozen at every temperature. Anharmonicity, the long free paths of sound waves, any electrons' heat and a film's interfaces are left out.", "known_error": "It usually reads low, and it failed its check on films. For about 55 bulk oxide glasses at room temperature, it gave a median 0.8 of the measured value, and 0.65 to 1.1 for eight in ten. About a quarter of those were measured as diffusivities, which we multiplied by our own heat capacities. For 19 oxide and nitride films the median was 0.8 too, but that range was 0.5 to 1.6, and it predicted the changes between one laboratory's films no better than assuming none. In–Zn and In–Ga–Zn oxides read 0.45 to 0.75, and no oxide of Hf or Zr could be checked. Other temperatures are nearly unchecked, and the cold values can be much lower still, as Si₃N₄'s was at 100 K.", "cautions": ["Some of these results are doubtful; see the notes after them."], "at_300_k_w_per_m_k": 0.771, "along_x_y_and_z_at_300_k_w_per_m_k": [0.742, 0.741, 0.83], "by_temperature_w_per_m_k": {"100 K": 0.432, "150 K": 0.568, "200 K": 0.661, "250 K": 0.725, "300 K": 0.771, "400 K": 0.827, "500 K": 0.859, "600 K": 0.877}, "notes_on_the_results": {"cautions": ["In this cell, some interpolated modes away from Γ are imaginary, and are left out."]}}, "dielectric_response": {"method": "Perturbation theory in r²SCAN+rVV10 by our DFT code, on a shifted 2×2×2 mesh, with the ions' part from the harmonic modes at Γ. One soft mode can dominate that part in a cell.", "known_error": "These weren't themselves checked against measurements. In 356 oxide cells both constants were a median 2% above those of a method in VASP, whose static constant erred by about 25% against measured oxides. That one was 1.6 to 1.8 times too high for five of nine films with much La or Zr, and only 0.4 to 0.6 of the four highest measured constants, those of Nb₂O₅, SrTa₂O₆, LaLuO₃ and a bismuth borate.", "electronic_dielectric_constant": 3.69, "static_dielectric_constant": 13.1, "mean_born_charges_e": {"Al": 2.72, "Ga": 2.89, "In": 3.17, "O": -1.99, "Zn": 2.11}}, "run_times": ["r²SCAN+rVV10 relaxation, perturbation theory with a field and Allen–Feldman sums in our DFT code (97 atoms): 587 s on 16 vCPUs (AMD EPYC)."]}